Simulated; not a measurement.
{"title": "On β-ZrF₄(100), one Zr atom takes 2 py", "sort": "ligand addition", "process": "A model of a step in thermal atomic layer etching. Materials and reagents are varied systematically, so this pair needn't be a known or workable etch.", "surface": "β-ZrF₄(100). The reacting atom is one of the top Zr atoms, chosen for its low coordination. It starts with 6 F as neighbours, of which 1 F is terminal.", "notation": "Each energy is that of its equation's right side less the left, so it's negative where energy is released. What isn't in square brackets is a gas. py is pyridine.", "series": [{"series": "On fluorides and fluorinated surfaces, a metal atom takes 2 py", "what_changes": "the surface", "here": "β-ZrF₄(100)"}, {"series": "On surfaces of ZrF₄, a metal atom takes 2 py", "what_changes": "the face or the site", "here": "β-ZrF₄(100)"}, {"series": "On β-ZrF₄(100), one Zr atom takes 2 of a neutral base", "what_changes": "the ligand", "here": "py"}, {"series": "On β-ZrF₄(100), one Zr atom takes one py after another", "what_changes": "their number", "here": 2}], "method": {"slab": "The slab was cut from the crystal, at r²SCAN+rVV10's lattice, as a stoichiometric and nonpolar one whose ending the learned potential PET-MAD chose. Both its sides were relaxed in r²SCAN+rVV10 before its lowest atoms were held. For this record DFT relaxed all but the 54 held atoms of the slab's 160 (Zr₃₂F₁₂₈), in a periodic cell of 12.59 by 12.59 Å at 75° (1.54 nm²) that is 32.5 Å high.", "dft": "Plane-wave PAW DFT in our DFT code, with a cutoff of 570 eV (around which the plane waves fade out), the Γ point alone, Gaussian smearing of 0.02 eV and a dipole correction. Each gas is one molecule in a box, at the same cutoff. Structures were converged on r²SCAN+rVV10's own forces, to 0.03 eV/Å unless a doubt says otherwise, by our optimiser, in which a learned potential only chooses the next point. Each energy is then a single point with a search for lower electronic states, magnetic ones included. The values in HSE06-D3(BJ), rev-vdW-DF2, RPBE and ωB97M-V are such single points on r²SCAN+rVV10's structures, and not those methods' own minima or saddles. RPBE has no dispersion term, so can put a state that dispersion binds, as it does a large adsorbed molecule, far too high.", "search": "Each changed surface was searched with the potential PET-MAD-S 1.6, learned from r²SCAN without spin, with D3(BJ) added, in 144 to 480 relaxations from random starts, short hot dynamics, ligands placed anew and hops of anions. Only forms in which every ligand is whole and bonded to the reacting atom, and no other metal atom has moved by over 1.6 Å, were counted. Those counts include a deeper search, from new starts and with more moves of anions, for the surface with 2 py on its Zr atom and the surface without its Zr atom and 4 F. The vacancy was also searched without the limit on moves, which gained 0.1 eV at most. Molecules' shapes and spins were searched with the learned potential OrbMol-v2. DFT relaxed the lowest one or few of each, and its own lowest is given. A lower form may exist.", "crystal": "The bulk crystal is ZrF₄ in the space group C2/c, relaxed in r²SCAN+rVV10, with a 3×3×4 mesh of k-points."}, "known_errors": ["This sort of step hasn't been checked against measurements on surfaces.", "A search with twice the effort and another seed led DFT to a form of one of the changed surfaces over 0.1 eV lower in 11 of 46 repeated cases (by up to 1.33 eV). Those repeats were made without any deeper search. On halides, slabs with 1.5 to 2.1 times the atoms changed 12 cases' energies by 0.076 eV on average (2.1% of their mean size), and by at most 0.22. VASP, on the same structures and where it found the same total moments, changed 26 cases' energies by 0.035 eV on average (1.3% of their mean size), and by at most 0.18. A finer k-mesh changed 24 cases' energies by 0.007 eV on average (0.2% of their mean size), and by at most 0.08.", "With two or more ligands on the atom, one search alone can miss a far lower form. ", "Molecules and crystals passed our check of the changes between like cases, against measured or tabulated enthalpies, which include the vibrations that these energies lack. r²SCAN+rVV10's mean errors, with their shares of the enthalpies' mean size, were 0.17 eV (5%) for 19 sublimations of halides, 0.10 eV (9%) for 13 gaseous dimers and adducts, 0.31 eV (33%) for 9 gas reactions that each exchange two to four F for Cl (half of it from InF₃ alone) and 0.33 eV (35%) for 4 reactions that form gaseous acetylacetonates. In the first two groups its values mostly lie above the enthalpies. On r²SCAN+rVV10's structures the four shares were 4, 8, 50 and 52% in HSE06-D3(BJ); 11, 10, 39 and 46% in rev-vdW-DF2; 43, 42, 41 and 53% in RPBE; 4, 5, 35 and 24% in ωB97M-V.", "Energies are electronic ones, extrapolated to no smearing, with no zero-point, thermal or entropy terms and no spin–orbit coupling. They hold for this slab and coverage, and the slab's size wasn't varied for this case.", "These are differences between minima. No barrier was calculated, nor any decomposition of the ligands, and each gas is the one written molecule, though some would condense or form larger ones."], "values": [{"quantity": "energy to take up the last ligand", "definition": "[the surface with 1 py on its Zr atom] + pyridine → [the surface with 2 py on its Zr atom]", "eV": {"r²SCAN+rVV10": -1.16, "HSE06-D3(BJ)": -0.93, "rev-vdW-DF2": -0.87, "RPBE": 0.39, "ωB97M-V": -1.18}, "agreement": "The 4 methods with dispersion agree on the sign, and span 0.31 eV, or 27% of r²SCAN+rVV10's value. RPBE, without dispersion, has the opposite sign to r²SCAN+rVV10."}, {"quantity": "energy for the atom to leave with its ligands", "definition": "[the surface with 2 py on its Zr atom] → [the surface without its Zr atom and 4 F] + ZrF₄(py)₂", "eV": {"r²SCAN+rVV10": 4.25, "HSE06-D3(BJ)": 3.72, "rev-vdW-DF2": 3.07, "RPBE": -0.37, "ωB97M-V": 4.3}, "agreement": "The 4 methods with dispersion agree on the sign, and span 1.23 eV, or 29% of r²SCAN+rVV10's value. RPBE, without dispersion, has the opposite sign to r²SCAN+rVV10."}, {"quantity": "energy for the atom to leave as its plain halide", "definition": "[the starting surface] → [the surface without its Zr atom and 4 F] + ZrF₄", "eV": {"r²SCAN+rVV10": 3.45, "HSE06-D3(BJ)": 3.1, "rev-vdW-DF2": 2.56, "RPBE": 0.65, "ωB97M-V": 3.49}, "agreement": "The 4 methods with dispersion agree on the sign, and span 0.93 eV, or 27% of r²SCAN+rVV10's value. RPBE, without dispersion, has the same sign as r²SCAN+rVV10."}, {"quantity": "energy of the whole removal from this site", "definition": "[the starting surface] + 2 pyridine → [the surface without its Zr atom and 4 F] + ZrF₄(py)₂", "eV": {"r²SCAN+rVV10": 1.3, "HSE06-D3(BJ)": 1.08, "rev-vdW-DF2": 0.66, "RPBE": -0.43, "ωB97M-V": 1.33}, "agreement": "The 4 methods with dispersion agree on the sign, and span 0.67 eV, or 52% of r²SCAN+rVV10's value. RPBE, without dispersion, has the opposite sign to r²SCAN+rVV10."}, {"quantity": "energy of the whole removal from the bulk crystal", "definition": "[one Zr atom's share of the bulk crystal] + 2 pyridine → ZrF₄(py)₂", "eV": {"r²SCAN+rVV10": 0.44, "HSE06-D3(BJ)": 0.27, "rev-vdW-DF2": -0.02, "RPBE": -0.7, "ωB97M-V": 0.46}, "agreement": "The 4 methods with dispersion lie on both sides of zero, and span 0.48 eV, or 109% of r²SCAN+rVV10's value. RPBE, without dispersion, has the opposite sign to r²SCAN+rVV10."}], "notes": ["In the search for the surface with 2 py on its Zr atom, the learned potential met a form 0.12 eV below its own lowest, in which a ligand was no longer bonded to the reacting atom, and which DFT didn't calculate. That form was passed over, so the state may be metastable."], "states": {"about": "All of these are r²SCAN+rVV10's, unless a key names another method. An atom's number is its place in the cell, and a bonded neighbour is any atom within about 1.3 times the sum of the covalent radii. A slab's gap and edges are those of the whole thin slab at its k-points, surface states and underside included, so they aren't the material's own. Where a molecule has no bound empty level, its LUMO is a state of its box. The dipole is the whole cell's, and is positive where its positive end is on top. Numbers differ from state to state. Positions are those of the reacting atom, its ligands and their bonded neighbours, or of the atoms around a vacancy, with the vacuum along +z.", "each": [{"state": "the starting surface", "formula": "Zr₃₂F₁₂₈", "bonded_neighbours_Å": {"Zr25": "F143 1.87, F133 2.02, F110 2.03, F119 2.04, F124 2.05, F116 2.12"}, "bonds_that_tie_it_to_the_surface_Å": {"Zr25": [2.02, 2.03, 2.04, 2.05, 2.12]}, "bader_charges_e": {"Zr25": 2.88}, "gap_eV": {"r²SCAN+rVV10": 5.56, "HSE06-D3(BJ)": 7.06}, "band_edges_from_the_vacuum_eV": {"r²SCAN+rVV10": {"highest_filled": -10.82, "lowest_empty": -5.26}, "HSE06-D3(BJ)": {"highest_filled": -11.98, "lowest_empty": -4.92}}, "dipole_e_Å": 0.01, "positions_Å": "Zr25 15.18 11.83 17.91; F110 17.09 11.22 18.23; F116 15.98 12.85 16.23; F119 13.26 11.81 17.20; F124 15.23 10.32 16.52; F133 14.82 13.74 18.44; F143 14.66 11.03 19.52"}, {"state": "the surface with 1 py on its Zr atom", "formula": "Zr₃₂C₅H₅NF₁₂₈", "other_starts_relaxed_by_dft_lie_higher_by_eV": [0.04, 0.05], "bonded_neighbours_Å": {"Zr25": "F143 1.89, F133 2.07, F110 2.08, F119 2.09, F116 2.12, F124 2.12, N161 2.35"}, "bonds_that_tie_it_to_the_surface_Å": {"Zr25": [2.07, 2.08, 2.09, 2.12, 2.12]}, "ligands'_bonds_to_metal_atoms_Å": ["py: N161–Zr25 2.35"], "rise_from_its_starting_place_Å": 0.06, "bader_charges_e": {"Zr25": 2.87, "N161": -1.36, "sum over the ligands": 0.17}, "gap_eV": {"r²SCAN+rVV10": 3.47, "HSE06-D3(BJ)": 4.26}, "dipole_e_Å": 0.86}, {"state": "the surface with 2 py on its Zr atom", "formula": "Zr₃₂C₁₀H₁₀N₂F₁₂₈", "other_starts_relaxed_by_dft_lie_higher_by_eV": [0.1, 0.43, 0.45], "bonded_neighbours_Å": {"Zr25": "F133 2.06, F124 2.07, F110 2.10, F116 2.11, F119 2.14, F143 2.19, N161 2.32, N172 2.37"}, "bonds_that_tie_it_to_the_surface_Å": {"Zr25": [2.06, 2.07, 2.1, 2.11, 2.14, 2.19]}, "ligands'_bonds_to_metal_atoms_Å": ["py: N161–Zr25 2.32", "py: N172–Zr25 2.37"], "rise_from_its_starting_place_Å": -0.03, "bader_charges_e": {"Zr25": 2.85, "N161": -1.37, "N172": -1.36, "sum over the ligands": 0.32}, "gap_eV": {"r²SCAN+rVV10": 3.82, "HSE06-D3(BJ)": 4.63}, "band_edges_from_the_vacuum_eV": {"r²SCAN+rVV10": {"highest_filled": -7.17, "lowest_empty": -3.34}, "HSE06-D3(BJ)": {"highest_filled": -7.59, "lowest_empty": -2.97}}, "dipole_e_Å": 1.65, "positions_Å": "Zr25 15.43 11.73 17.88; F110 17.41 11.48 17.23; F116 15.81 12.91 16.18; F119 13.38 11.64 17.30; F124 15.22 10.33 16.37; F133 14.70 13.61 18.30; F143 16.43 9.92 18.63; N161 14.24 11.17 19.79; C162 13.88 9.88 19.97; C163 13.01 9.49 20.98; C164 12.50 10.46 21.83; C165 12.87 11.78 21.64; C166 13.73 12.10 20.61; H167 14.30 9.16 19.29; H168 12.74 8.45 21.05; H169 11.81 10.18 22.62; H170 12.48 12.57 22.27; H171 14.02 13.13 20.42; N172 16.78 12.65 19.59; C173 17.15 11.97 20.69; C174 17.95 12.54 21.67; C175 18.38 13.85 21.52; C176 18.00 14.55 20.39; C177 17.21 13.92 19.45; H178 16.80 10.95 20.76; H179 18.22 11.94 22.53; H180 19.01 14.31 22.27; H181 18.33 15.57 20.22; H182 16.90 14.45 18.56"}, {"state": "pyridine", "formula": "C₅H₅N", "bader_charges_e": {"N1": -1.24}}, {"state": "the surface without its Zr atom and 4 F", "formula": "Zr₃₁F₁₂₄", "other_starts_relaxed_by_dft_lie_higher_by_eV": [0.0, 0.06, 0.11, 0.2], "bonded_neighbours_Å": {"F121": "Zr27 1.91", "F129": "Zr24 1.89", "F109": "Zr21 1.89", "Zr24": "F139 1.89, F129 1.89, F114 2.02, F115 2.12, F140 2.15, F120 2.17", "Zr21": "F109 1.89, F137 1.89, F138 2.05, F110 2.08, F112 2.13, F124 2.15", "Zr23": "F144 1.86, F111 2.04, F113 2.07, F116 2.07, F132 2.08, F123 2.09", "Zr26": "F89 2.03, F69 2.04, F120 2.05, F91 2.05, F67 2.09, F131 2.10, F128 2.11", "F116": "Zr23 2.07, Zr7 2.21"}, "gap_eV": {"r²SCAN+rVV10": 5.34, "HSE06-D3(BJ)": 6.87}, "dipole_e_Å": -0.05, "positions_Å": "Zr21 18.72 9.60 18.00; Zr23 11.12 11.19 16.97; Zr24 13.94 15.61 17.89; Zr26 16.74 14.57 15.05; F109 17.22 10.01 19.06; F116 12.07 10.85 15.17; F121 15.20 10.43 16.27; F129 13.27 13.93 18.42"}, {"state": "ZrF₄(py)₂", "formula": "ZrC₁₀H₁₀N₂F₄", "bonded_neighbours_Å": {"Zr1": "F3 1.92, F2 1.92, F5 1.97, F4 1.97, N6 2.46, N17 2.46"}, "bader_charges_e": {"Zr1": 2.77, "F2": -0.72, "F3": -0.72, "F4": -0.75, "F5": -0.75, "N6": -1.33, "N17": -1.33}, "homo_lumo_gap_eV": {"r²SCAN+rVV10": 4.79, "HSE06-D3(BJ)": 5.56}, "positions_Å": "Zr1 11.27 7.60 9.76; F2 12.52 7.06 8.40; F3 11.21 6.12 10.98; F4 9.59 7.27 8.79; F5 12.44 8.81 10.78; N6 9.65 8.72 11.23; C7 8.33 8.47 11.10; C8 7.39 9.01 11.95; C9 7.81 9.84 12.98; C10 9.17 10.09 13.12; C11 10.05 9.51 12.23; H12 8.06 7.82 10.28; H13 6.34 8.78 11.81; H14 7.09 10.28 13.67; H15 9.54 10.73 13.91; H16 11.12 9.67 12.29; N17 11.01 9.70 8.51; C18 10.06 9.84 7.58; C19 9.93 10.98 6.80; C20 10.83 12.02 6.99; C21 11.82 11.88 7.95; C22 11.88 10.71 8.69; H23 9.39 9.00 7.47; H24 9.15 11.04 6.06; H25 10.76 12.92 6.40; H26 12.55 12.66 8.13; H27 12.63 10.55 9.45"}, {"state": "ZrF₄", "formula": "ZrF₄", "bonded_neighbours_Å": {"Zr1": "F5 1.90, F3 1.90, F2 1.90, F4 1.90"}, "bader_charges_e": {"Zr1": 2.75, "F5": -0.69}}]}, "run_times": ["r²SCAN+rVV10 relaxation in our DFT code, with the learned potential PET-MAD choosing the steps, 18 runs (155 to 182 atoms): 52 to 526 s each on 16 vCPUs (AMD EPYC, Intel Xeon).", "r²SCAN+rVV10 single point in our DFT code, with a search for lower electronic states, 18 runs (155 to 182 atoms): 105 to 932 s each on 16 vCPUs (AMD EPYC, AMD EPYC 9755, Intel Xeon).", "search for low forms with the learned potential PET-MAD and D3(BJ), 5 runs (155 to 182 atoms): 2,078 to 3,625 s each on 16 vCPUs (AMD EPYC, Intel Xeon).", "search for low forms with the learned potential PET-MAD and D3(BJ), 3 runs (155 to 160 atoms): 2,904 to 3,748 s each on 32 vCPUs (AMD EPYC).", "rev-vdW-DF2 single point in our DFT code, with a search for lower electronic states, 5 runs (155 to 182 atoms): 51 to 277 s each on 16 vCPUs (AMD EPYC, Intel Xeon).", "RPBE single point in our DFT code, with a search for lower electronic states, 5 runs (155 to 182 atoms): 42 to 137 s each on 16 vCPUs (AMD EPYC, Intel Xeon).", "HSE06-D3(BJ) single point in our DFT code, with a search for lower electronic states, 2 runs (155 to 160 atoms): 21 to 23 s each on one H200.", "ωB97M-V single point in our DFT code, with a search for lower electronic states (160 atoms): 59 s on one H200.", "HSE06-D3(BJ) single point in our DFT code, with a search for lower electronic states, 2 runs (171 to 182 atoms): 745 to 906 s each on 16 vCPUs (AMD EPYC).", "a run of our DFT code that needed more memory, 2 runs (171 to 182 atoms): 1,208 to 2,288 s each on 16 vCPUs (Intel Xeon).", "ωB97M-V single point in our DFT code, with a search for lower electronic states, 2 runs (171 to 182 atoms): 3,139 to 3,192 s each on 32 vCPUs (AMD EPYC 9755).", "search for a molecule's low forms with the learned potential OrbMol-v2, 3 runs (5 to 27 atoms): 13 to 131 s each on 8 vCPUs (AMD EPYC, Intel Xeon).", "r²SCAN+rVV10 relaxation of a molecule in our DFT code, with the learned potential OrbMol-v2 choosing the steps, 3 runs (5 to 27 atoms): 17 to 208 s each on 16 vCPUs (AMD EPYC, Intel Xeon).", "r²SCAN+rVV10 single point of a molecule in our DFT code, with a search for lower electronic states, 2 runs (5 to 11 atoms): 44 to 74 s each on 8 vCPUs (AMD EPYC).", "rev-vdW-DF2 single point of a molecule in our DFT code, with a search for lower electronic states, 2 runs (5 to 11 atoms): 20 to 30 s each on 8 vCPUs (AMD EPYC).", "RPBE single point of a molecule in our DFT code, with a search for lower electronic states, 2 runs (5 to 11 atoms): 12 to 16 s each on 8 vCPUs (AMD EPYC).", "HSE06-D3(BJ) single point of a molecule in our DFT code, with a search for lower electronic states (11 atoms): 37 s on 8 vCPUs (AMD EPYC).", "ωB97M-V single point of a molecule in our DFT code, with a search for lower electronic states (11 atoms): 92 s on 8 vCPUs (AMD EPYC).", "HSE06-D3(BJ) single point in our DFT code, with a search for lower electronic states (155 atoms): 22 s on one H100.", "ωB97M-V single point in our DFT code, with a search for lower electronic states, 2 runs (155 atoms): 62 to 63 s each on one H100.", "r²SCAN+rVV10 single point of a molecule in our DFT code, with a search for lower electronic states (27 atoms): 229 s on 16 vCPUs (AMD EPYC).", "rev-vdW-DF2 single point of a molecule in our DFT code, with a search for lower electronic states (27 atoms): 57 s on 16 vCPUs (Intel Xeon).", "RPBE single point of a molecule in our DFT code, with a search for lower electronic states (27 atoms): 49 s on 16 vCPUs (AMD EPYC 9755).", "HSE06-D3(BJ) single point of a molecule in our DFT code, with a search for lower electronic states (27 atoms): 132 s on 16 vCPUs (Intel Xeon).", "ωB97M-V single point of a molecule in our DFT code, with a search for lower electronic states (27 atoms): 479 s on 16 vCPUs (AMD EPYC).", "HSE06-D3(BJ) single point of a molecule in our DFT code, with a search for lower electronic states (5 atoms): 12 s on one H200.", "ωB97M-V single point of a molecule in our DFT code, with a search for lower electronic states (5 atoms): 14 s on one H200.", "r²SCAN+rVV10 single point of the bulk crystal in our DFT code, with a search for lower electronic states (30 atoms): 18 s on 16 vCPUs (AMD EPYC).", "rev-vdW-DF2 single point of the bulk crystal in our DFT code, with a search for lower electronic states (30 atoms): 11 s on 16 vCPUs (AMD EPYC).", "RPBE single point of the bulk crystal in our DFT code, with a search for lower electronic states (30 atoms): 10 s on 16 vCPUs (AMD EPYC).", "HSE06-D3(BJ) single point of the bulk crystal in our DFT code, with a search for lower electronic states (30 atoms): 23 s on one H200.", "ωB97M-V single point of the bulk crystal in our DFT code, with a search for lower electronic states (30 atoms): 36 s on one H200."]}